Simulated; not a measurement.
{"fragment": "Cl", "formula": "Cl", "covered_by": "(Cp)*, 3 in the cell, or 1.9 a nm²", "abbreviations": {"Cp": "cyclopentadienyl, C5H5"}, "face": "CoSi(100)", "about": "Part of a network of reactions for the thermal atomic layer deposition of CoSi on itself. The slab was cut from the crystal at rev-vdW-DF2's lattice (a = 4.419 Å), and is 7.5 Å thick, with its lowest 50% of atoms held and Co and Si outermost. In rev-vdW-DF2 it had the lowest surface energy, by only 1 to 3%, of 29 endings of 6 low-index faces that aren't polar, each in its smallest cell, at chemical potentials midway between those of the film's equilibria with its two neighbouring solids. In rev-vdW-DF2's tests of this slab with Cl, CO and an adatom, a finer k-mesh than the energies' moved an energy of adsorption by up to 0.008 eV (0.5%), a wider cell (where the site was the same) by 0.005 eV (0.3%), and more held layers by 0.01 eV (0.7%), where the percentages are of those energies' mean size. The clean slab has no moment in rev-vdW-DF2, but r²SCAN+rVV10 has a magnetic state that is 20 meV an atom lower, which isn't used.", "method": "Plane-wave PAW DFT in our DFT code. rev-vdW-DF2 made the structures and vibrations, from starts that learned potentials proposed, and r²SCAN+rVV10, optB88-vdW and RPBE are single points on those structures. optB88-vdW is close kin to rev-vdW-DF2, so their agreement shows little. RPBE has no dispersion, so it binds large fragments too weakly, to the slab and to each other. A star marks what is adsorbed. Energies are electronic, with no zero-point energy unless they say so. PET-MAD ran with D3 dispersion. The slab is Co64Si64, with its lowest 64 atoms held, in a cell of 1.56 nm² by 22.5 Å, with a dipole correction. Its k-mesh is 2×2 shifted for structures and 2×2 shifted for energies, which are extrapolated from a Gaussian smearing of 0.2 eV. Each energy had a search for lower electronic states. rev-vdW-DF2's also tested for a magnet, and the other methods have spin only where it found one. In a bond or a structure the slab's atoms are marked (s) and the layer's (l), and z is from the slab's highest atom under the layer alone. Atoms count as bonded within 1.22 times the sum of their covalent radii plus 0.1 Å, and hollows of different stacking aren't told apart. Wavenumbers are with the slab held still, so by the reduced mass the stretch of a bond to one of its atoms is too low, by up to about half where that atom is much the lighter. The layer is held still too, so the stretch of a heavy atom's bond to one of its light atoms can be several times too low. The layer's copies are spectators, and whatever the equation names is added to them. Every structure has that same count, which stay whole on the slab but are arranged anew, and its energy is taken against the layer alone, as its own search arranged it, which needn't be the lowest way. What is added can squeeze the spectators into the rest of a small cell, which can cost more than on a wide face at this coverage. Only a metal atom that is added, bare or in a complex, may bond to spectators, and not if one of its ligands is their like. Any other bond to one counts as another species, and so as another step. Whether such a layer would form, or last at a process's temperature, isn't tested here.", "the_layer_alone_in_rev-vdW-DF2": {"copies_by_their_bonds": {"C to 1 Co (×2); C to 1 Si": 3}}, "known_errors": ["Against 9 binding energies of H, O and small molecules on Ru, Rh and Ir, derived from measurements, the mean absolute error was 0.33 eV (29% of the mean size) in rev-vdW-DF2, 0.49 (43%) in r²SCAN+rVV10, 0.33 (29%) in optB88-vdW and 0.29 (25%) in RPBE. In rev-vdW-DF2, all of them were too strong. RPBE's error is mostly that of NH₃ and two alkanes, which it binds too weakly or not at all. In rev-vdW-DF2, 7 differences between them of over 0.2 eV (0.61 on average) were 25% off, and 100% had the right sign. So rev-vdW-DF2 missed our pass mark (0.2 eV and 25%, with differences under 50% off and 85% right in sign). Trends between faces are barely tested. No measured case had a halogen, a precursor or a large ligand, or was on Mo or a compound.", "That check is of clean faces. Among spectators only two values were checked, water's binding among O on Ru and CO's barrier to burning among O on Rh (with 0.44 of a layer, against the measured 0.5), and the mean absolute error was 0.18 eV (20% of the mean size) in rev-vdW-DF2, 0.33 (37%) in r²SCAN+rVV10, 0.18 (21%) in optB88-vdW and 0.27 (30%) in RPBE. These are too few for a pass.", "A lower arrangement may exist. A fragment that is no step's reactant has seldom had such a start.", "Of 161 random states and tops on covered faces, a search twice as long from another seed found one lower by over 0.1 eV for 29 (18%), by 1.12 eV at most, and only a higher one for 25. It found one for 1 of the 2 that had none.", "In 14 random cases with no spin in the narrower cells, VASP's r²SCAN+rVV10 gave the saddles' heights over their two ends within 0.008 eV of this program's on average (1.0% of their mean size), and 0.04 eV at worst."], "search": "The learned potential PET-MAD relaxed 72 starts, and then 32 changes to the lowest. Some were set aside, as it bonded to a spectator (6 starts). Another learned potential relaxed the lowest again. DFT relaxed 4 of the proposed structures.", "reaction": "Cl(g) → Cl*", "its_energy_eV": {"covered": {"rev-vdW-DF2": -3.52, "r²SCAN+rVV10": -3.6, "optB88-vdW": -3.53, "RPBE": -2.98, "range": "0.62 eV, 18% of their mean size (0.08 eV without RPBE)", "signs": "agree"}, "clean": {"rev-vdW-DF2": -3.45, "r²SCAN+rVV10": -3.55, "optB88-vdW": -3.41, "RPBE": -3.01}}, "rise_from_the_clean_face_eV": {"rev-vdW-DF2": -0.07, "r²SCAN+rVV10": -0.05, "optB88-vdW": -0.12, "RPBE": 0.03, "range": "0.15 eV, of values near zero (0.07 eV without RPBE)", "signs": "too near zero to tell"}, "in_rev-vdW-DF2": {"bonded": "Cl to 1 Co", "bonded_on_the_clean_face": "Cl to 1 Co and 1 Si", "bonds_to_the_slab_Å": {"Cl1–Co(s)": [2.22]}, "bader_charge_e": -0.57, "work_function_eV": {"the_layer_alone": 4.33, "with_it": 4.63}, "wavenumbers_cm-1": "59 105 253", "to_the_nearest_spectators_Å": ["Cl1–H(l) 2.59", "Cl1–H(l) 2.68", "Cl1–H(l) 3.38"], "structure_Å": "Cl1 0.00 0.00 2.17; Co(s) -0.03 -0.24 -0.04; H(l) 1.96 1.69 2.04; H(l) -2.55 -0.63 2.74; H(l) -1.91 2.79 2.32"}, "notes": ["Some of the clean face's values are from a cell of another width."], "run_times": ["a search for a fragment's layers with the learned potential PET-MAD (228 atoms): 5,561 s on 16 vCPUs (AMD EPYC).", "anneals by molecular dynamics, and relaxations with a learned potential, and not DFT (158 atoms): 165 s on one shared H100.", "relaxations with a learned potential, and not DFT, 2 runs (158 to 159 atoms): 2 s each on one shared H100.", "rev-vdW-DF2 relaxation of a slab in our DFT code, 8 runs (158 to 159 atoms): 148 to 459 s each on 16 vCPUs (AMD EPYC, Intel Xeon).", "rev-vdW-DF2 single point on a slab in our DFT code, with a search for lower electronic states, 5 runs (158 to 159 atoms): 40 to 3,862 s each on 16 vCPUs (AMD EPYC, Intel Xeon).", "a search for a fragment's poses with the learned potential PET-MAD (129 atoms): 189 s on 16 vCPUs (Intel Xeon).", "a search for a fragment's poses among spectators with the learned potential PET-MAD (159 atoms): 315 s on 16 vCPUs (Intel Xeon).", "r²SCAN+rVV10 single point on a slab in our DFT code, with a search for lower electronic states, 2 runs (158 to 159 atoms): 244 to 693 s each on 16 vCPUs (AMD EPYC, Intel Xeon).", "optB88-vdW single point on a slab in our DFT code, with a search for lower electronic states, 2 runs (158 to 159 atoms): 48 to 134 s each on 16 vCPUs (AMD EPYC, Intel Xeon).", "RPBE single point on a slab in our DFT code, with a search for lower electronic states, 2 runs (158 to 159 atoms): 31 to 44 s each on 16 vCPUs (AMD EPYC).", "rev-vdW-DF2 force constants of an adsorbate by finite differences in our DFT code (159 atoms): 487 s on 16 vCPUs (Intel Xeon)."]}